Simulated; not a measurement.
{"formula": "K3WO(SH)S3", "space_group": "Pmn2_1", "property": "band gap under pressure", "method": {"name": "r²SCAN+rVV10, from cells of slightly less and more volume with the shape and atoms relaxed, at 0 K", "program": "dft", "known_error": "In our tests of r²SCAN on nine mostly stiff crystals without moments, the gap's dE/d ln V was on average 1.0 eV from the measured one and its dE/dP 7 meV per GPa, though a soft crystal's error per GPa can be many times that."}, "notes": ["The slopes leave out spin–orbit coupling, which can change them.", "The remaining notes are on the crystal's structure and ground state.", "The gap in r²SCAN+rVV10 is typically 20 to 30% too narrow, by our tests."], "values": {"gap_slope_with_pressure_meV_per_GPa": -55.8, "gap_slope_with_log_volume_eV": 1.2, "least_direct_gap_slope_with_log_volume_eV": 1.2, "hydrostatic_bulk_modulus_GPa": 21.6}, "structure": {"cell": {"a": 9.514, "b": 6.338, "c": 8.037}, "sites": [["K", "2a", 0, -0.0006, 0], ["K", "4b", 0.2285, 0.6079, 0.2557], ["W", "2a", 0, 0.9968, 0.51], ["O", "2a", 0, 0.8681, 0.3176], ["H", "2a", 0, 0.5911, 0.8243], ["S", "2a", 0, 0.3424, 0.4767], ["S", "2a", 0, 0.4964, 0.9744], ["S", "4b", 0.1888, 0.8999, 0.6507]], "relaxed_in": "r²SCAN+rVV10", "starting_structure": "a calculated one from the Materials Project"}, "ground_state": {"method": "r²SCAN+rVV10", "program": "dft", "energy_above_hull_meV_per_atom": 0, "band_gap_eV": 2.57, "band_gap_with_spin_orbit_eV": 2.54, "magnetic_order": "none"}, "notes_on_the_results": {"notes": ["With 2% less and more volume (steps of 0.02 in ln V), and the shape and atoms relaxed, the pressure changes by +0.46 and −0.41 GPa, which is a bulk modulus of 21.6 GPa. Each 1% of volume changes a by 0.32%, b by 0.33% and c by 0.35%.", "The r²SCAN+rVV10 gap changes by −24 meV when squeezed and by +24 meV when stretched, so dE/d ln V is 1.20 eV and dE/dP is −55.8 meV per GPa.", "The gap stays direct, so the least direct gap has nearly the same slope."]}, "run_times": {"this_property": ["r²SCAN+rVV10 relaxation in a fixed cell, 6 runs (20 atoms, 72 k-points): from 21 s (3 steps) to 35 s (5 steps) on 16 vCPUs (AMD EPYC), summing to 3.0 min.", "r²SCAN+rVV10 single point with band energies, 3 runs (20 atoms, 24 k-points, bands at 54 k-points): 19 to 27 s each on 16 vCPUs (AMD EPYC), summing to 68 s.", "Together these used 66 vCPU-minutes."]}}